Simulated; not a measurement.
{"formula": "AgNiF3", "space_group": "Cmcm", "property": "Bader charges", "method": {"name": "r²SCAN+U (U = 2.4 eV on Ni), with Bader's analysis of the density", "program": "our DFT code", "known_error": "In our tests on over 100 crystals, our DFT code's and VASP's mean charges of an element differed by 0.01 e in the median, and by about 0.3 e at most, in perchlorates, where our DFT code's match a calculation with all the electrons."}, "notes": ["A Bader charge is not an oxidation state: in a salt it's usually smaller, and in an alloy it also counts how the atoms share the space.", "Our own script averages the atoms' charges, and gives any maximum of the density on a bond between two like atoms of a non-metal or metalloid to those atoms.", "The remaining notes are on the crystal's structure and ground state.", "In our tests on five chlorides and bromides, the gap in r²SCAN with a U was up to 1.5 eV too narrow. We have tested no fluoride, whose gap may be several eV too narrow.", "r²SCAN+U can choose the wrong magnetic order, or give one to a crystal that really has none."], "caution": "The crystal's structure or ground state is in some doubt; see the notes after the results.", "values": {"mean_charges_e": {"Ag": 0.8, "Ni": 1.48, "F": -0.76}, "mean_basin_volumes_Å3": {"Ag": 16.9, "Ni": 8.6, "F": 11.6}}, "structure": {"cell": {"a": 3.009, "b": 10.575, "c": 7.586}, "sites": [["Ag", "4c", 0, 0.2548, 0.25], ["Ni", "4a", 0, 0, 0], ["F", "4c", 0, 0.9455, 0.25], ["F", "8f", 0, 0.3755, 0.5436]], "relaxed_in": "r²SCAN+U (U = 2.4 eV on Ni)", "starting_structure": "a calculated one from the Materials Project"}, "ground_state": {"method": "r²SCAN+U", "program": "our DFT code", "energy_above_hull_meV_per_atom": 7, "magnetic_order": "antiferromagnetic"}, "notes_on_the_results": {"notes": ["The remaining notes are on the crystal's structure and ground state.", "The crystal lies 7 meV per atom above another structure of this formula, one from our own calculations in space group Pnma."]}, "run_times": {"this_property": ["Our DFT code, r²SCAN+U single point with Bader charges (10 atoms, 320 k-points, spin-polarised): 24 s on 16 vCPUs (AMD EPYC)."]}}